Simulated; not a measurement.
{"what": "Modifying a surface, as before an etch: added Cl, on bare Mo(100)", "coverage": "16 Cl atoms in the cell, which is 20.2 per nm², or 2 for each (1×1) cell of the unreconstructed face", "series": "The coverage changes, through 1, 2, 4, 6, 8, 12 and 16 in the cell.", "method": "Plane-wave PAW DFT in our DFT code, with a smooth cutoff centred on 570 eV, a shifted 4×4 mesh, a dipole correction, and Gaussian smearing of 0.2 eV, extrapolated to zero. Slabs and gases were relaxed in r²SCAN+rVV10. RPBE and rev-vdW-DF2 are single points on the r²SCAN+rVV10 structures and lattice, and of those only rev-vdW-DF2 has dispersion. The cell keeps the untreated lattice, so a modified layer can be strained. Energies have no zero-point, thermal or spin–orbit terms, and none is a barrier. Each slab's energy had a search for lower electronic states, spin-polarised ones included. Each gas is the lowest of a few shapes, in each functional's own lowest spin, which needn't be the measured ground state.", "starting_surface": "Mo₅₆, over 79.1 Å². The slab was cut from the bulk crystal, with 7 atomic layers. The lowest 2 are held at the bulk's places. It lacks any reconstruction that needs a larger cell or another number of atoms, which the real clean face can have.", "search": "Basin hopping with short anneals, on the learned potentials PET-MAD-XS and PET-MAD-S (1.6), which have no spin, tried 24,068 structures, with the added atoms on the surface, in its bonds and beneath it. From the lowest, 200 more were tried on another learned potential. In at least one round the lowest there didn't count, as part of its layer had come off or stood too high. The lowest structures at a neighbouring coverage (after a further search) and with other added elements were also tried here, first on a learned potential. The surface's own atoms could move, but none was added or lost. A structure didn't count if a molecule had come off, if two like added atoms had bonded, if one lay among the held atoms, or if it stood over 6 Å above the starting top. As that limit had refused lower structures here, a last search of 6,520 more, and then on the other potential, allowed 9 Å. DFT calculated 16 of them and relaxed 13, with PET-MAD-S choosing the optimiser's steps. 7 others went uncalculated, for want of time. The lowest in this cell needn't be the real surface's form, nor one that it can reach.", "known_errors": "This kind's check against measurements passed for structures, and missed for energies and levels. In r²SCAN+rVV10, 25 bond lengths of adatoms on metals, Si and Ge were off by a mean 1.3% (0.03 Å), and the commonest site was right in all 30 layers, though for I on Ni(100) the lowest structure was a rebuilt one, and not the measured overlayer. It overbound H, O, Cl and I on metals by a mean 12% of the bond to the free atom (0.41 eV in 14 cases, against a mark of 8%), and by 28% in the four with a halogen. On those 14, rev-vdW-DF2 erred by 12% and RPBE by 5%. They take the lowest calculated coverage, which can be below the measured one. In r²SCAN+rVV10, eight changes of a work function, ionisation energy or electron affinity were off by a mean 38% (0.51 eV, against a mark of 25%), and 11 of 12 measured signs were right. The largest error was 87% (2.6 eV), for O on diamond, where the search found a rebuilt layer that the real surface needn't have. Against nine measured enthalpies of reactions among main-group gases, the bare electronic energies were off by a mean 2% (0.16 eV) in r²SCAN+rVV10, 8% in RPBE, 5% in rev-vdW-DF2 and 2% in HSE06. Against four of tungsten's fluorides, which also lack spin–orbit coupling, r²SCAN+rVV10 overbound by a mean 7% (0.9 eV). Removal energies haven't been checked against measurements, and aren't etch rates. They can jump by several eV between coverages, with how well the hole heals. Of about 1,600 whose remaining atoms another calculation also reached, a fifth were over 10% lower with the rest in its lowest known form. RPBE's removal energies can be far below the others'. In one test each on Si, TiN and HfO₂, relaxing the slabs in RPBE at its own volume raised them by 1, 5 and 19% (up to 0.65 eV), which closed under a fifth of that difference. A second search, twice as hard and from another seed, ended over 0.05 eV a cell above or below the first in 3 of 78 plain overlayers, and in 33 of 76 rebuilt layers. Those 33 differed by a median 3% of the mean reaction energy (0.04 eV), and four by over 10%. On the same structures and one k-point, VASP differed from our DFT code by a mean 0.7% in both 173 reaction energies (0.01 eV) and 100 removal energies (0.03 eV). Lower structures can still have been missed. A rebuilt layer's shift of levels depends on the structure that its search ended in, which all the methods share. In 76 such layers a second search moved it by a mean 22% (0.24 eV) in r²SCAN+rVV10, and by up to 2 eV, with a change of sign. It moved 78 plain overlayers' shifts by a mean 4%, and seven of those by 0.05 to 0.5 eV. ", "doubts": ["Some of these results are doubtful; see the notes after them."], "lowest_structure_in_r²SCAN+rVV10": "Back bonds broken in the cell: 21. Added atoms that lie beneath a neighbour: 5. Atoms other than H, N, O, S and halogens that lie over 1.2 Å from the starting places that they best match: 4 Mo (up to 8.2 Å; 4 lifted by over 1.5 Å, and at most 6.7). New bonds among the surface's own atoms: 5 Mo–Mo.", "reaction_energies_eV (negative is downhill)": [{"reaction": "1/2 Cl₂(g) → Cl(surface)", "mean_from_the_starting_surface": {"r²SCAN+rVV10": -2.17, "RPBE": -1.64, "rev-vdW-DF2": -1.97}, "methods_on_its_sign": "they agree", "mean_from_12_to_16_in_the_cell": {"r²SCAN+rVV10": -1.3, "RPBE": -1.14, "rev-vdW-DF2": -1.21}}, {"reaction": "Cl(g) → Cl(surface)", "mean_from_the_starting_surface": {"r²SCAN+rVV10": -3.48, "RPBE": -2.93, "rev-vdW-DF2": -3.39}, "methods_on_its_sign": "they agree"}, {"reaction": "HCl(g) → Cl(surface) + 1/2 H₂(g)", "mean_from_the_starting_surface": {"r²SCAN+rVV10": -1.21, "RPBE": -0.73, "rev-vdW-DF2": -1.11}, "methods_on_its_sign": "they agree"}], "taking_off_an_atom": {"about": "The energy to take one atom of the surface into the gas, alone or with ligands from within 5 Å. PET-MAD-S ranked up to 12 unlike atoms that have enough within that reach, mostly with only their own and the nearest others, and DFT relaxed what the easiest of those left behind. That had no further search, so each value is an upper bound on its reaction's energy in this cell. A lone atom was taken from a modified site. Bonds and moves are net changes, since a like atom can drop into the hole. Only these products were tried.", "from_this_surface": [{"leaves_as": "MoCl(g)", "its_unpaired_electrons_in_r²SCAN+rVV10": 5, "energy_eV": {"r²SCAN+rVV10": 4.97, "RPBE": 4.27, "rev-vdW-DF2": 5.56}, "methods_on_the_sign": "they agree", "bonds_cut": {"Mo–Mo": 3, "Mo–Cl": 4}, "net_bonds_gained_by_the_rest": {"Mo–Cl": 1}, "its_ligands": "It had 1 of its 1 ligand already.", "atoms_tried": 4, "largest_move_of_the_rest_Å": 2.27, "doubts": ["Some of these results are doubtful; see the notes after them."], "notes_on_the_results": {"doubts": ["It's magnetic in r²SCAN+rVV10 (14.8 μB over all atoms) but hardly or not at all in RPBE, so that may be r²SCAN's known excess of magnetism.", "In r²SCAN+rVV10 the program warned of: density in vacuum.", "In RPBE the program warned of: density in vacuum, unconfirmed state.", "In rev-vdW-DF2 the program warned of: density in vacuum, unconfirmed state."]}}, {"leaves_as": "MoCl₄(g)", "its_unpaired_electrons_in_r²SCAN+rVV10": 2, "energy_eV": {"r²SCAN+rVV10": 4.41, "RPBE": 3.14, "rev-vdW-DF2": 4.32}, "methods_on_the_sign": "they agree", "bonds_cut": {"Mo–Mo": 3, "Mo–Cl": 7}, "its_ligands": "It had 4 of its 4 ligands, but by the net change it left 2 of those behind, and took 2 from other atoms.", "atoms_tried": 4, "largest_move_of_the_rest_Å": 1.99, "doubts": ["Some of these results are doubtful; see the notes after them."], "with_the_rest_in_its_lowest_known_form": {"about": "Another calculation reached a lower structure of the remaining atoms, by taking MoCl₄ off the surface with added Cl (16 in the cell), in another structure of that surface. Getting there from this one may take several hops, which weren't calculated.", "energy_eV": {"r²SCAN+rVV10": 3.74, "RPBE": 3.32, "rev-vdW-DF2": 4.18}, "doubts": ["Some of these results are doubtful; see the notes after them."], "notes_on_the_results": {"doubts": ["It's magnetic in r²SCAN+rVV10 (15.7 μB over all atoms) but hardly or not at all in RPBE, so that may be r²SCAN's known excess of magnetism.", "In r²SCAN+rVV10 the program warned of: unconfirmed state.", "In RPBE the program warned of: unconfirmed state.", "In rev-vdW-DF2 the program warned of: unconfirmed state."]}}, "notes_on_the_results": {"doubts": ["It's magnetic in r²SCAN+rVV10 (13.2 μB over all atoms) but hardly or not at all in RPBE, so that may be r²SCAN's known excess of magnetism."]}}, {"leaves_as": "MoCl₅(g)", "its_unpaired_electrons_in_r²SCAN+rVV10": 1, "energy_eV": {"r²SCAN+rVV10": 5.4, "RPBE": 4.64, "rev-vdW-DF2": 5.49}, "methods_on_the_sign": "they agree", "bonds_cut": {"Mo–Mo": 3, "Mo–Cl": 8}, "net_bonds_gained_by_the_rest": {"Mo–Cl": 5}, "its_ligands": "It had 3 of its 5 ligands, and took 2 from other atoms.", "atoms_tried": 4, "largest_move_of_the_rest_Å": 3.34, "doubts": ["Some of these results are doubtful; see the notes after them."], "notes_on_the_results": {"doubts": ["It's magnetic in r²SCAN+rVV10 (16.1 μB over all atoms) but hardly or not at all in RPBE, so that may be r²SCAN's known excess of magnetism.", "In r²SCAN+rVV10 the program warned of: unconfirmed state.", "In RPBE the program warned of: unconfirmed state.", "In rev-vdW-DF2 the program warned of: unconfirmed state."]}}], "from_the_starting_surface": [{"leaves_as": "Mo(g)", "its_unpaired_electrons_in_r²SCAN+rVV10": 6, "energy_eV": {"r²SCAN+rVV10": 6.42, "RPBE": 5.95, "rev-vdW-DF2": 7.12}, "methods_on_the_sign": "they agree", "bonds_cut": {"Mo–Mo": 6}, "atoms_tried": 3, "largest_move_of_the_rest_Å": 0.22, "doubts": ["Some of these results are doubtful; see the notes after them."], "notes_on_the_results": {"doubts": ["It's magnetic in r²SCAN+rVV10 (11.4 μB over all atoms) but hardly or not at all in RPBE, so that may be r²SCAN's known excess of magnetism."]}}]}, "the_modified_layer": {"about": "All in r²SCAN+rVV10, as means over each group. For the surface's own atoms, two numbers are the values before and after the modification. Bonds are judged by distance. A back bond joins two of the starting surface's atoms, other than H and terminal groups, and counts as broken once it's 25% longer or another atom has gone into it. ICOHP (more negative for a stronger covalent bond, and not a bond energy) and the bond order ICOBI come from our DFT code's own, still provisional projection, and compare only between bonds of the same elements. Bader's charges are left out where their basins are in doubt. Löwdin's depend on the projection, and show only trends.", "added_atoms": [{"atoms": "6 Cl, bonded to 2 Mo", "height_over_those_Å": 1.72, "Bader_charge_e": -0.57, "Löwdin_charge_e": -0.26, "Cl–Mo": {"length_Å": 2.461, "range_Å": [2.4, 2.51], "ICOHP_eV": -2.72, "ICOBI": 0.43}}, {"atoms": "4 Cl, bonded to 3 Mo", "height_over_those_Å": 1.56, "Bader_charge_e": -0.58, "Löwdin_charge_e": -0.23, "Cl–Mo": {"length_Å": 2.551, "range_Å": [2.5, 2.6], "ICOHP_eV": -2.01, "ICOBI": 0.29}}, {"atoms": "3 Cl, bonded to 2 Mo, with at least one of those over 0.6 Å above it", "height_over_those_Å": -0.65, "Bader_charge_e": -0.56, "Löwdin_charge_e": -0.27, "Cl–Mo": {"length_Å": 2.458, "ICOHP_eV": -2.76, "ICOBI": 0.46}}, {"atoms": "2 Cl, bonded to 3 Mo, with at least one of those over 0.6 Å above it", "height_over_those_Å": -0.43, "Bader_charge_e": -0.59, "Löwdin_charge_e": -0.25, "Cl–Mo": {"length_Å": 2.55, "range_Å": [2.5, 2.61], "ICOHP_eV": -2.11, "ICOBI": 0.32}}, {"atoms": "1 Cl, bonded to 1 Mo", "height_over_those_Å": -0.12, "Bader_charge_e": -0.62, "Löwdin_charge_e": -0.46, "Cl–Mo": {"length_Å": 2.384, "ICOHP_eV": -3.66, "ICOBI": 0.6}}], "lowest_and_highest_added_atom_over_the_starting_top_Å": [0.46, 7.9], "mean_distance_to_the_nearest_like_added_atom_Å": {"Cl": 3.36}, "the_surface's_atoms": [{"atoms": "8 Mo, bonded to 1 Cl of the added atoms", "rise_Å": -0.03, "Bader_charge_e": [0.05, 0.24], "change_of_Löwdin_charge_e": 0.07, "size_of_the_Hirshfeld_moment_μB": [0.02, 0.06], "back_bonds_an_atom": {"before": 8.0, "kept": 6.0, "broken": 2.0}, "kept_back_bonds": {"to": "Mo", "length_Å": [2.707, 2.688], "ICOHP_eV": [-2.03, -2.22], "ICOBI": [0.512, 0.6]}}, {"atoms": "4 Mo, bonded to 3 Cl of the added atoms", "rise_Å": -0.07, "Bader_charge_e": [-0.1, 0.61], "change_of_Löwdin_charge_e": 0.42, "size_of_the_Hirshfeld_moment_μB": [0, 0.1], "back_bonds_an_atom": {"before": 6.0, "kept": 5.0, "broken": 1.0}, "kept_back_bonds": {"to": "Mo", "length_Å": [2.692, 2.685], "ICOHP_eV": [-2.24, -2.26], "ICOBI": [0.623, 0.678]}}, {"atoms": "1 lifted Mo, bonded to 3 Cl of the added atoms", "rise_Å": 6.69, "Bader_charge_e": [-0.1, 1.03], "change_of_Löwdin_charge_e": 0.69, "size_of_the_Hirshfeld_moment_μB": [0, 0.07], "back_bonds_an_atom": {"before": 6.0, "kept": 0.0, "broken": 6.0, "new": {"Mo": 3.0}}}, {"atoms": "1 lifted Mo, bonded to 4 Cl of the added atoms", "rise_Å": 5.93, "Bader_charge_e": [-0.1, 1.09], "change_of_Löwdin_charge_e": 0.65, "back_bonds_an_atom": {"before": 6.0, "kept": 1.0, "broken": 5.0, "new": {"Mo": 2.0}}, "kept_back_bonds": {"to": "Mo", "length_Å": [2.82, 2.484], "ICOHP_eV": [-1.89, -2.74], "ICOBI": [0.514, 0.914]}}, {"atoms": "2 lifted Mo, bonded to 5 Cl of the added atoms", "rise_Å": 4.96, "Bader_charge_e": [-0.1, 1.27], "change_of_Löwdin_charge_e": 0.7, "size_of_the_Hirshfeld_moment_μB": [0, 0.73], "back_bonds_an_atom": {"before": 6.0, "kept": 0.5, "broken": 5.5, "new": {"Mo": 2.5}}, "kept_back_bonds": {"to": "Mo", "length_Å": [2.82, 2.484], "ICOHP_eV": [-1.89, -2.74], "ICOBI": [0.514, 0.914]}}], "broken_back_bonds_in_the_cell": 21, "the_cell's_net_and_summed_absolute_moments_μB": {"before": [6.67, 10.8], "after": [6.98, 13.4], "note": "9.1 of that last sum lies on the held atoms at the slab's back, and not in the modified layer."}}, "levels_eV": {"work_function_before_and_after": {"r²SCAN+rVV10": [4.15, 5.19], "RPBE": [3.91, 4.96], "rev-vdW-DF2": [4.36, 5.19]}, "its_change": {"r²SCAN+rVV10": 1.04, "RPBE": 1.05, "rev-vdW-DF2": 0.83}}, "other_structures": {"others_that_r²SCAN+rVV10_relaxed_to_within_0.01_to_0.2_eV_a_cell": 1, "some_with_other_sites_or_bonds (which needn't be the next lowest)": [{"r²SCAN+rVV10_energy_above_this_one_eV_a_cell": 1.53, "added_atoms": "5 Cl bonded to 1 Mo; 3 Cl bonded to 2 Mo; 3 Cl bonded to 4 Mo; 2 Cl bonded to 1 Mo, with at least one of those over 0.6 Å above it; 1 Cl bonded to 2 Mo, with at least one of those over 0.6 Å above it; 1 Cl bonded to 3 Mo; 1 Cl bonded to 3 Mo, with at least one of those over 0.6 Å above it. Broken bonds of the surface's own: 12."}, {"r²SCAN+rVV10_energy_above_this_one_eV_a_cell": 2.44, "added_atoms": "8 Cl bonded to 2 Mo; 4 Cl bonded to 3 Mo, with at least one of those over 0.6 Å above it; 2 Cl bonded to 1 Mo, with at least one of those over 0.6 Å above it; 2 Cl bonded to 2 Mo, with at least one of those over 0.6 Å above it. Broken bonds of the surface's own: 20."}]}, "structure": {"about": "Relaxed in r²SCAN+rVV10, in Cartesian Å, and without its 32 deepest atoms.", "cell": [[8.893, 0.0, 0.0], [0.0, 8.893, 0.0], [0.0, 0.0, 29.0]], "added": ["Cl 8.78 2.69 19.21", "Cl 3.98 2.41 19.02", "Cl 2.24 5.41 18.37", "Cl 5.37 4.83 16.85", "Cl 1.19 0.01 16.57", "Cl 8.17 2.80 15.64", "Cl 4.10 2.01 15.27", "Cl 2.00 4.68 15.11", "Cl 1.09 1.08 13.28", "Cl 5.54 5.54 13.28", "Cl 6.66 2.20 12.32", "Cl 4.47 0.01 12.32", "Cl 2.20 6.67 12.31", "Cl 0.01 4.46 12.31", "Cl 3.33 3.33 11.77", "Cl 7.78 7.78 11.76"], "others": ["Mo 1.87 1.87 17.99", "Mo 0.81 3.83 17.23", "Mo 3.32 3.63 16.97", "Mo 1.68 2.22 15.56", "Mo 6.54 4.56 11.25", "Mo 4.56 6.55 11.25", "Mo 0.08 2.14 11.21", "Mo 2.16 0.09 11.21", "Mo 2.25 2.25 9.84", "Mo 8.87 8.87 9.84", "Mo 4.42 4.42 9.83", "Mo 6.69 6.69 9.83", "Mo 6.68 2.23 9.82", "Mo 4.43 8.88 9.82", "Mo 8.88 4.43 9.81", "Mo 2.24 6.69 9.81", "Mo 0.01 6.66 8.27", "Mo 2.21 4.45 8.27", "Mo 6.66 0.01 8.27", "Mo 4.45 2.21 8.27", "Mo 6.68 4.43 8.27", "Mo 4.43 6.68 8.27", "Mo 8.88 2.23 8.26", "Mo 2.23 8.88 8.26"]}, "notes_on_the_results": {"doubts": ["It's magnetic in r²SCAN+rVV10 (13.4 μB over all atoms) but hardly or not at all in RPBE, so that may be r²SCAN's known excess of magnetism.", "In r²SCAN+rVV10 the program warned of: density in vacuum, unconfirmed state.", "In RPBE the program warned of: density in vacuum, unconfirmed state.", "In rev-vdW-DF2 the program warned of: density in vacuum, unconfirmed state.", "Of the starting surface: It's magnetic in r²SCAN+rVV10 (10.8 μB over all atoms) but hardly or not at all in RPBE, so that may be r²SCAN's known excess of magnetism."]}, "run_times": ["r²SCAN+rVV10 relaxation of the starting surface in our DFT code, with other functionals' single points (56 atoms): 2,791 s on 32 vCPUs (AMD EPYC).", "r²SCAN+rVV10 relaxations of a gas in our DFT code, with other functionals' single points, 8 runs (1 to 6 atoms): 29 to 989 s each on 8 vCPUs (AMD EPYC, Intel Xeon).", "relaxations with the treatment undone, on the learned potential PET-MAD-S (1.6): 18 s on 32 vCPUs (AMD EPYC 9755).", "r²SCAN+rVV10 relaxations of the surfaces that products leave behind, in our DFT code, with other functionals' single points, 2 runs (55 to 66 atoms): 1,841 to 24,216 s each on 32 vCPUs (AMD EPYC, AMD EPYC 9755).", "basin hopping on the learned potentials PET-MAD-XS and PET-MAD-S (1.6), 4 runs (72 atoms): 322 to 2,221 s each on 16 vCPUs (AMD EPYC, Intel Xeon).", "random changes to structures, with no calculation, 3 runs: 4 to 5 s each on 4 vCPUs (Intel Xeon).", "relaxations with a learned potential, and not DFT, 4 runs (72 atoms): 2 to 87 s each on one shared H100.", "r²SCAN+rVV10 relaxations of a coverage's candidates in our DFT code, with other functionals' single points, 2 runs (72 atoms): 13,937 to 18,671 s each on 32 vCPUs (Intel Xeon).", "a look for atoms to remove, on the learned potential PET-MAD-S (1.6): 57 s on 32 vCPUs (AMD EPYC 9755)."]}